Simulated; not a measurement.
{"formula": "DyNiGa2", "space_group": "Cmcm", "property": "surface energy and work function", "of": {"face": "(0 0 1)", "termination": "Ga, with DyNi at 1.29 Å beneath it as cut"}, "method": {"name": "r²SCAN on a slab", "program": "our DFT code", "known_error": "In our r²SCAN tests, work functions were 0.2 eV too low on average and up to 0.7 (37 faces of 16 crystals), and five elements' mean surface energies within 21% of measurement; compounds' are untested."}, "notes": ["The slab has no spin, so any moment that Ni would take up at the face is left out.", "The surface stress is rough: in our test on one face of a metal, it went from 0.8 to 1.9 N/m with the mesh and the thickness.", "The slab is bare and stoichiometric. A learned potential (PET-OMat) chose its cut and starting positions, from which r²SCAN relaxed it. A reconstruction may have been missed, and no other thickness was tried.", "The remaining notes are on the crystal's structure and ground state.", "Dy is calculated as trivalent, with its 4f electrons held in the core, so their moment and levels are left out. Its PAW file is pslibrary's, regenerated with an added f projector that was set by agreement with VASP."], "structure": {"cell": {"a": 4.071, "b": 10.095, "c": 6.603}, "sites": [["Dy", "4c", 0, 0.0699, 0.25], ["Ni", "4c", 0, 0.7888, 0.25], ["Ga", "8f", 0, 0.3526, 0.0546]], "relaxed_in": "r²SCAN", "starting_structure": "a calculated one from the Materials Project", "slab": {"atoms": 16, "thickness_A": 13.2, "surface_cell": {"a": 4.07, "b": 5.44, "gamma": 68.0}}}, "values": {"surface_energy_J_per_m2": 1.64, "work_function_eV": 4.26, "tensile_surface_stress_averaged_over_directions_N_per_m": 1.6, "outer_atoms_move_out_from_slab_middle_A": {"Ga": -0.14}}, "ground_state": {"method": "r²SCAN", "program": "our DFT code", "energy_above_hull_meV_per_atom": 0, "magnetic_order_without_4f_moments": "none"}, "notes_on_the_results": {"notes": ["The cut breaks 19.5 Dy–Ga (2.97 Å), 14.6 Ga–Ga (2.99 to 3.06 Å), 9.7 Ni–Ga (2.47 Å) and 4.9 Dy–Dy (3.59 Å) bonds per nm², for the two new faces together."]}, "run_times": {"this_property": ["The learned potential PET-OMat, first guess at the structure, which DFT may not use (8 atoms): 8 s on 4 vCPUs (Intel Xeon).", "The learned potential PET-OMat, screening and relaxations of candidate slabs, 3 runs (at most 112 atoms): from 24 s (1 face) to 2.8 min (13 faces) on 16 vCPUs, summing to 3.7 min.", "Our DFT code, r²SCAN relaxation in a fixed cell, 3 runs (cell with vacuum, 5 steps): from 15 s (16 atoms, 81 k-points) to 99 s (24 atoms, 45 k-points) on 16 vCPUs, summing to 3.1 min.", "Our DFT code, r²SCAN single point, 6 runs: from 20 s (8 atoms, 1,960 k-points) to 2.4 min (24 atoms, 98 k-points, cell with vacuum) on 16 vCPUs, summing to 5.6 min.", "Together these used 3.3 vCPU-hours.", "These runs were for 3 cuts of its faces together."]}}